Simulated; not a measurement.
{"formula": "Hg3SbI3", "space_group": "Pm", "property": "Mössbauer parameters", "of": {"nucleus": "121Sb"}, "method": {"name": "r²SCAN+rVV10", "program": "dft", "known_error": "In our tests its isomer shifts missed 16 measured ones by 0.5 mm/s on average, and its quadrupole couplings missed 83 measured ones of various elements, three of them Sb's, by 10% in the median."}, "notes": ["The parameters are for atoms at rest. Velocities are for the γ ray of 37.13 keV. The coupling is eQVzz, for the ground level's tabulated quadrupole moment Q of −543 mb (Stone, IAEA, INDC(NDS)-0833, 2021).", "The isomer shift is against InSb, from the density at the nucleus by a straight line that is fitted to the measured shifts of 16 sites. In our tests that line put InSb itself at +0.47 mm/s, and not at zero. How well it ranks similar crystals hasn't been tested.", "Spin–orbit coupling is left out, which can move the gradients at and beside Hg, Sb and I. In our tests it moved some heavy elements' by next to nothing, and Bi's in Bi₂Se₃ by over half.", "Where the asymmetry is near 1, the signs and Vzz's axis say little."], "caution": "The crystal's structure or ground state is in some doubt; see the notes after the results.", "values": {"sites": {"Sb": {"isomer_shift_mm_per_s": -0.27, "quadrupole_coupling_mm_per_s": 3.85, "Vzz_1e21_V_per_m2": 8.78, "asymmetry": 0.99}}}, "structure": {"cell": {"a": 7.464, "b": 4.922, "c": 7.295, "beta": 102.15}, "sites": [["Hg", "1a", 0, 0, 0], ["Hg", "1a", 0.4516, 0, 0.8821], ["Hg", "1b", 0.6813, 0.5, 0.3278], ["Sb", "1a", 0.7242, 0, 0.1841], ["I", "1a", 0.1105, 0, 0.649], ["I", "1b", 0.2361, 0.5, 0.1675], ["I", "1b", 0.6461, 0.5, 0.709]], "relaxed_in": "r²SCAN+rVV10", "starting_structure": "a calculated one from the Alexandria database"}, "ground_state": {"method": "r²SCAN+rVV10", "program": "dft", "energy_above_hull_meV_per_atom": 39, "magnetic_order": "none"}, "notes_on_the_results": {"notes": ["At Sb the asymmetry is so near 1 that the quadrupole coupling and Vzz have no sign.", "By Löwdin's projections, Sb's valence shell holds 1.82 s and 3.84 p electrons, of which the p orbital along the axis of Vzz holds 1.37 electrons, and the two across it 1.23 each on average. These counts move charge from anions to cations, so they compare only between sites with like neighbours, and to about 0.03 electron. In our tests an imbalance of under 0.2 electron followed the gradient poorly. In a few test crystals an s electron was worth about −19 mm/s of shift, and a p electron +1.", "The remaining notes are on the crystal's structure and ground state.", "The crystal's relaxation moved far from the starting structure.", "At its size, the gap in r²SCAN+rVV10 is typically 20 to 40% too narrow, by our tests, and can be under half the real one."]}, "run_times": {"this_property": ["r²SCAN+rVV10 single point with electric field gradients (7 atoms, 150 k-points): 57 s on 4 vCPUs (Intel Xeon).", "r²SCAN+rVV10 single point (7 atoms, 150 k-points): 74 s on 4 vCPUs (Intel Xeon).", "Together these used 8.7 vCPU-minutes."]}}